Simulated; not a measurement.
{"material": "amorphous Fe₆₇Y₂₀B₁₃", "nominal_atomic_percent": {"B": 13.0, "Fe": 67.0, "Y": 20.0}, "how_its_cells_were_made": "The learned potential PET-OMat-S 1.0 cooled 4 melts of about 100 atoms (starting temperature 3000 to 3500 K) at 82 to 97 K/ps, with its pressure corrected to DFT's, to 45% of their starting temperature, and then to 300 K in a few ps. VASP, in r²SCAN at one k-point, with collinear spin from a ferromagnetic start, then relaxed each glass's atoms and volume at 0 K. So fast a quench leaves more disorder than a real glass has, and the composition may really crystallise or unmix.", "cell": "Number 4 of 4. One cell's values scatter about the glass's.", "atoms_in_the_cell": {"B": 13, "Fe": 69, "Y": 21}, "structure": {"method": "A learned potential's quench, relaxed in r²SCAN by VASP.", "cubic_cell_side_angstrom": 11.597, "positions_angstrom": {"B": [[8.74, 6.61, 2.13], [6.91, 1.02, 9.23], [11.53, 4.49, 8.7], [9.24, 1.63, 0.37], [9.72, 11.22, 9.35], [1.68, 3.24, 3.82], [7.6, 1.64, 0.67], [8.74, 1.08, 9.22], [5.7, 11.45, 5.45], [9.81, 4.84, 4.1], [9.08, 4.6, 5.71], [5.38, 2.03, 3.38], [0.64, 0.57, 2.88]], "Fe": [[5.74, 1.1, 11.39], [8.52, 7.02, 8.8], [7.85, 2.38, 10.42], [0.51, 10.76, 4.49], [1.18, 6.02, 9.77], [6.51, 0.95, 2.15], [6.8, 10.61, 3.42], [1.65, 2.19, 2.02], [4.1, 1.3, 1.76], [8.69, 2.28, 2.31], [2.27, 1.22, 4.23], [3.72, 3.18, 3.33], [10.78, 10.32, 10.95], [5.65, 0.74, 7.38], [9.37, 3.73, 0.19], [10.24, 0.95, 7.83], [4.61, 0.04, 3.69], [5.58, 10.0, 7.41], [10.75, 3.2, 6.58], [10.15, 5.43, 10.1], [1.17, 6.75, 4.33], [7.93, 6.18, 6.46], [7.87, 4.61, 9.61], [10.53, 1.16, 10.48], [5.72, 10.96, 9.66], [7.45, 8.63, 7.01], [7.66, 11.0, 5.87], [10.91, 3.75, 2.36], [0.83, 5.19, 6.97], [4.63, 1.87, 5.4], [2.46, 11.03, 2.62], [2.29, 4.16, 8.5], [0.32, 4.49, 4.56], [10.19, 7.89, 10.51], [0.52, 0.82, 6.26], [6.73, 6.15, 2.57], [9.65, 5.08, 7.72], [9.96, 3.08, 9.18], [11.49, 2.01, 4.16], [8.28, 8.92, 4.75], [4.48, 5.32, 2.57], [4.32, 7.97, 6.45], [10.43, 5.99, 0.77], [0.91, 8.86, 3.08], [1.64, 3.0, 5.93], [6.98, 8.39, 2.76], [9.59, 9.28, 8.71], [8.72, 4.68, 2.33], [7.04, 1.3, 4.52], [11.05, 1.49, 1.31], [3.37, 3.31, 0.78], [9.62, 0.96, 5.68], [8.63, 6.62, 4.2], [10.64, 6.1, 5.65], [6.19, 7.05, 4.94], [5.77, 9.37, 5.1], [0.66, 2.3, 8.35], [10.62, 8.48, 4.48], [7.92, 11.03, 8.2], [10.06, 10.26, 6.24], [6.95, 8.9, 9.34], [2.82, 6.46, 8.08], [2.87, 1.68, 7.36], [10.8, 6.36, 3.09], [9.67, 7.9, 6.67], [11.14, 6.94, 8.39], [3.75, 11.57, 8.67], [0.39, 10.77, 1.42], [9.3, 2.93, 4.49]], "Y": [[5.76, 6.16, 8.1], [6.66, 4.16, 4.45], [0.66, 10.72, 8.66], [2.32, 0.56, 11.2], [3.43, 5.15, 5.49], [9.56, 11.43, 3.3], [3.76, 8.82, 9.27], [1.08, 8.25, 6.43], [5.03, 10.13, 0.94], [3.88, 5.83, 11.05], [7.79, 2.69, 7.25], [3.18, 10.72, 5.91], [9.81, 8.76, 1.73], [6.18, 3.7, 1.04], [3.81, 8.15, 3.39], [8.09, 10.92, 11.32], [7.5, 6.87, 11.51], [1.75, 5.36, 2.12], [1.21, 8.3, 0.19], [0.66, 3.58, 11.12], [4.84, 2.79, 9.33]]}}, "density": {"method": "The volume that VASP's r²SCAN gave after the learned potential's quench.", "known_error": "Against 31 measured amorphous metals it was 3% high on average, and its root-mean-square error in a change was 9%.", "g_per_cm3": 6.24}}